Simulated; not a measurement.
{"formula": "ScNi6B4", "space_group": "I-42m", "property": "electric field gradients and quadrupole couplings", "method": {"name": "r²SCAN", "program": "our DFT code", "known_error": "In our tests on 74 crystals, 83 quadrupole couplings of various elements lay typically 10% from the measured ones, and within 25% four times in five, though small ones can be far off."}, "notes": ["The gradients are for atoms at rest. Vzz is the tensor's principal value of largest size. A coupling is the size of eQVzz/h, for the isotope's tabulated quadrupole moment Q (Stone, IAEA, INDC(NDS)-0833, 2021). A site's number counts its element's sites in the structure's order."], "caution": "Some of these results are doubtful; see the notes after them.", "values": {"sites": {"Sc": {"Vzz_1e21_V_per_m2": 0.85, "asymmetry": 0.0, "isotope": "45Sc", "quadrupole_coupling_size_MHz": 4.52, "highest_NQR_line_MHz": 0.97}, "Ni1": {"Vzz_1e21_V_per_m2": 3.68, "asymmetry": 0.43, "isotope": "61Ni", "quadrupole_coupling_size_MHz": 14.4, "highest_NQR_line_MHz": 7.42}, "Ni2": {"Vzz_1e21_V_per_m2": 3.24, "asymmetry": 0.34, "isotope": "61Ni", "quadrupole_coupling_size_MHz": 12.7, "highest_NQR_line_MHz": 6.47}, "B": {"Vzz_1e21_V_per_m2": 0.58, "asymmetry": 0.16, "Vzz_axis": "at 83° to its shortest bond (to B)", "isotope": "11B", "quadrupole_coupling_size_MHz": 0.573, "highest_NQR_line_MHz": 0.288}}}, "structure": {"cell": {"a": 5.185, "c": 7.72}, "sites": [["Sc", "2a", 0, 0, 0], ["Ni", "4c", 0, 0.5, 0], ["Ni", "8i", 0.2019, 0.2019, 0.2817], ["B", "8i", 0.1385, 0.1385, 0.5691]], "relaxed_in": "r²SCAN", "starting_structure": "a calculated one from the Alexandria database"}, "ground_state": {"method": "r²SCAN", "program": "our DFT code", "energy_above_hull_meV_per_atom": 116, "magnetic_order": "none"}, "notes_on_the_results": {"notes": ["By Löwdin's projections, B's p orbital along the axis of Vzz holds 0.92 electrons, and the two across it 0.96 each on average. These counts move charge from anions to cations, so they compare only between sites with like neighbours, and to about 0.03 electron. In our tests an imbalance of under 0.2 electron followed the gradient poorly.", "The gradient at Ni1 and Ni2 is less sure than the known error says. In our repeats of gradients over 0.3 × 10²¹ V/m² that passed our other checks, our DFT code's and VASP's sizes differed by over a quarter at 17 of 48 sites of Ni and 12 of 44 of Ir, against 4% of all others.", "At Sc, Ni1 and Ni2, a coarser mesh of k-points may change the gradient by up to a quarter, or by 0.04 × 10²¹ V/m² where it is small."]}, "run_times": {"this_property": ["Our DFT code, r²SCAN single point with electric field gradients, 2 runs (11 atoms): 49 s (10×10×10 k-mesh) and 77 s (12×12×12 k-mesh) on 4 vCPUs (Intel Xeon).", "Our DFT code, r²SCAN single point (11 atoms, 10×10×10 k-mesh): 67 s on 4 vCPUs (Intel Xeon).", "Together these used 13 vCPU-minutes."]}}